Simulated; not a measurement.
{"formula": "BaPt5Si12", "space_group": "C2/m", "property": "relaxed structure and formation energy", "method": {"name": "r²SCAN", "program": "dft", "known_error": "On alloys and other crystals with few anions or none in our tests, it missed measured formation enthalpies by 0.05 eV per atom and volumes by 1.5% on average. Its competing phases and elements may have used any of our builds. Put on one zero, their energies agreed within 0.13 meV per atom in nine of ten, but about one magnetic run in fifty ended in another state."}, "notes": ["A learned potential took the relaxation's first steps, and DFT finished it. No distortion of lower symmetry was looked for, except any that an order of spins or orbitals brings, so the crystal may be unstable against one.", "The values with spin–orbit coupling rest on a further run, with no atom moved. All the others leave it out.", "The hull is built from a list of measured and predicted phases of these elements, in the same method. Most of those were relaxed by a learned potential and then loosely by DFT, which in a few left the potential's cell as it was.", "In our tests the cohesive energies of 22 transition metals missed by 0.4 eV per atom on average, and a compound carries its elements' errors in proportion.", "The states at the Fermi level are averaged over about 0.1 eV.", "A label such as Pt1 counts that element's sites, in the structure's order.", "The formation energy is relative to bcc Ba, fcc Pt and diamond Si.", "Our list of phases has no other structure of this formula, so none was compared.", "The relaxed crystal is itself among the listed phases, one from the Materials Project."], "values": {"formation_energy_eV_per_atom": -0.509, "energy_above_hull_meV_per_atom": 9, "cohesive_energy_eV_per_atom": 5.31, "band_gap_eV": 0.0, "states_at_fermi_level_per_eV_per_atom": 0.17, "unenhanced_sommerfeld_coefficient_mJ_per_K2_per_mol_of_atoms": 0.4, "density_g_per_cm3": 7.87, "volume_Å3_per_atom": 17.0, "magnetic_order": "none", "formation_energy_with_spin_orbit_eV_per_atom": -0.506, "band_gap_with_spin_orbit_eV": 0.0, "states_at_fermi_level_with_spin_orbit_per_eV_per_atom": 0.16, "dimensions_of_bonding": 3, "is_polar": false, "nearest_neighbours_Å": {"Si–Si": 2.32, "Pt–Si": 2.41, "Ba–Si": 3.34}, "neighbours": {"Ba": "14 Si at 3.34 to 3.52 Å and 4 Pt at 3.46 Å", "Pt1 and Pt3": "8 Si at 2.44 to 2.71 Å", "Pt2": "8 Si at 2.52 Å [cube]", "Pt4 and Pt5": "6 Si at 2.44 to 2.46 Å and 2 Ba at 3.46 Å", "Pt6": "8 Si (6 at 2.41 to 2.49 and 2 at 2.86 Å)", "Si1 and Si4": "4 Si at 2.43 to 2.84 Å, 2 Pt at 2.44 to 2.51 Å and 2 Ba at 3.37 to 3.38 Å", "Si2": "2 Si at 2.35 and 2.48 Å, 3 Pt (1 at 2.44, 1 at 2.47 and 1 at 2.71 Å) and 1 Ba at 3.34 Å [1 more Si at 2.86 Å]", "Si3": "4 Si (2 at 2.32 to 2.48 and 2 at 2.83 to 2.84 Å) and 3 Pt (1 at 2.41, 1 at 2.45 and 1 at 2.86 Å)", "Si5 and Si6": "4 Pt at 2.46 to 2.55 Å, 1 Si at 2.61 Å and 1 Ba at 3.52 Å [4 more Si at 3.04 to 3.09 Å]"}, "shortest_distances_of_other_pairs_Å": {"Pt–Pt": 3.93}, "lowest_mixture_of_other_formulas": [{"formula": "Si", "share_of_atoms": 0.389}, {"formula": "PtSi", "space_group": "Pnma", "share_of_atoms": 0.333, "formation_energy_eV_per_atom": -0.69, "structure_is_from": "the Materials Project"}, {"formula": "BaPt2Si2", "space_group": "C2/c", "share_of_atoms": 0.278, "formation_energy_eV_per_atom": -1.036, "structure_is_by_analogy": true}], "energy_above_that_mixture_meV_per_atom": 9}, "structure": {"cell": {"a": 6.139, "b": 32.56, "c": 6.123, "beta": 90.14}, "sites": [["Ba", "4g", 0, 0.1249, 0], ["Pt", "2a", 0, 0, 0], ["Pt", "2d", 0, 0.5, 0.5], ["Pt", "4g", 0, 0.296, 0], ["Pt", "4g", 0, 0.4241, 0], ["Pt", "4h", 0, 0.0755, 0.5], ["Pt", "4h", 0, 0.2027, 0.5], ["Si", "8j", 0.0016, 0.3613, 0.2186], ["Si", "8j", 0.1366, 0.2211, 0.866], ["Si", "8j", 0.1378, 0.283, 0.6305], ["Si", "8j", 0.2185, 0.1383, 0.5007], ["Si", "8j", 0.2478, 0.46, 0.2517], ["Si", "8j", 0.2482, 0.46, 0.7487]], "relaxed_in": "r²SCAN", "before_relaxation": {"source": "a calculated one from the Materials Project", "space_group": "C2/m", "cell": {"a": 6.143, "b": 32.597, "c": 6.121, "beta": 90.2}, "sites": [["Ba", "4g", 0, 0.1247, 0], ["Pt", "2a", 0, 0, 0], ["Pt", "2d", 0, 0.5, 0.5], ["Pt", "4g", 0, 0.296, 0], ["Pt", "4g", 0, 0.4241, 0], ["Pt", "4h", 0, 0.0755, 0.5], ["Pt", "4h", 0, 0.2027, 0.5], ["Si", "8j", 0.0015, 0.3612, 0.2188], ["Si", "8j", 0.1363, 0.2212, 0.866], ["Si", "8j", 0.1379, 0.2831, 0.6304], ["Si", "8j", 0.2188, 0.1383, 0.5006], ["Si", "8j", 0.2464, 0.46, 0.253], ["Si", "8j", 0.2468, 0.46, 0.7474]]}}, "notes_on_the_results": {"notes": ["No moments survive from a start with parallel spins."]}, "run_times": {"relaxation_and_ground_state": ["The learned potential PET-MAD, first guess at the structure, which DFT may not use (36 atoms): 17 s on 4 vCPUs (AMD EPYC).", "r²SCAN single point, 3 runs (36 atoms): from 49 s (60 k-points, light settings) to 96 s (60 k-points, spin-polarised, light settings) on 4 vCPUs (Intel Xeon), summing to 3.3 min.", "r²SCAN single point (36 atoms, 144 k-points): 4 s on one H100 GPU.", "r²SCAN relaxation (36 atoms, 72 k-points, 6 steps): 24 s on 16 vCPUs (AMD EPYC).", "r²SCAN single point with band energies (36 atoms, 80 k-points, bands at 150 k-points): 71 s on 16 vCPUs (AMD EPYC).", "r²SCAN single point with density of states (36 atoms, 30 k-points, 240-point k-mesh for the density of states): 4 s on one H100 GPU.", "r²SCAN+SOC single point with density of states (36 atoms, 30 k-points, 240-point k-mesh for the density of states): 2.0 min on 16 vCPUs (AMD EPYC).", "Together these used 72 vCPU-minutes and 8 s of an H100."]}}